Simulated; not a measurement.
{"formula": "Ca8PdZn2", "space_group": "C2/m", "property": "magnetic ground state among collinear orders", "method": {"name": "r²SCAN", "program": "dft", "known_error": "On metals with no moment on V to Ni or in an f shell in our tests, it told rightly whether a magnet has a net moment or is an antiferromagnet in 4 of 7, gave moments to 7 of 18 that have no magnetic order, and made weak magnets' moments several times too large. Its competing phases and elements may have used any of our builds. Put on one zero, their energies agreed within 0.13 meV per atom in nine of ten, but about one magnetic run in fifty ended in another state."}, "notes": ["The moments are spins alone, and a site's is that within a sphere whose radius is about 0.4 of its atom's shortest bond.", "The polarisation is averaged over about 0.1 eV.", "This is the lowest state found from two collinear starts."], "caution": "Some of these results are doubtful; see the notes after them.", "structure": {"cell": {"a": 18.747, "b": 5.304, "c": 7.183, "beta": 106.89}, "sites": [["Ca", "4i", 0.092, 0, 0.4296], ["Ca", "4i", 0.1607, 0, 0.9656], ["Ca", "4i", 0.2915, 0, 0.685], ["Ca", "4i", 0.4688, 0, 0.2023], ["Pd", "2a", 0, 0, 0], ["Zn", "4i", 0.315, 0, 0.282]], "relaxed_in": "r²SCAN", "starting_structure": "a calculated one from the Alexandria database"}, "values": {"magnetic_order": "ferromagnetic", "kind_of_order_is_decided_in_this_method": false, "net_moment_μB_per_formula_unit": 0.44, "magnetisation_T": 0.015, "site_moments_μB": {"Zn": 0.04}, "spin_polarisation_at_fermi_level_percent": 0}, "ground_state": {"method": "r²SCAN", "program": "dft", "energy_above_hull_meV_per_atom": 53}, "notes_on_the_results": {"notes": ["The magnetic order is undecided, since no order with opposed spins was tried. The values are for parallel spins. DFT often gives a metal weak moments that the real one lacks, so this one's may not be real."]}}